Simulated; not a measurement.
{"formula": "CeYBr3", "space_group": "C2/m", "property": "band gap", "method": {"name": "HSE06, without phonons or spin–orbit coupling", "program": "dft", "known_error": "We have no test on such magnets, and in our tests on 44 magnetic insulators of 3d metals HSE06 missed the measured gap by 0.7 eV on average."}, "notes": ["Whether the gap is direct is judged in the zone of the magnetic cell, which is twice as large as the crystal's primitive cell and folds its bands.", "The remaining notes are on the crystal's structure and ground state.", "r²SCAN leaves the 4f electron of trivalent Ce at the Fermi level, which can make an insulator a metal. A partly filled 4f shell has several states in r²SCAN, and a calculation can end in one that is up to 0.1 eV per atom above the lowest.", "r²SCAN+rVV10 can choose the wrong magnetic order, or give one to a crystal that really has none."], "caution": "The crystal's structure or ground state is in some doubt; see the notes after the results.", "values": {"band_gap_eV": 1.03, "gap_type": "indirect", "least_direct_gap_eV": 1.11}, "structure": {"cell": {"a": 16.261, "b": 4.003, "c": 10.911, "beta": 117.92}, "sites": [["Ce", "4i", 0.1357, 0, 0.2914], ["Y", "4i", 0.4156, 0, 0.0472], ["Br", "4i", 0.056, 0, 0.7427], ["Br", "4i", 0.2263, 0, 0.1132], ["Br", "4i", 0.3476, 0, 0.4858]], "relaxed_in": "r²SCAN+rVV10", "starting_structure": "a calculated one from the Alexandria database"}, "ground_state": {"method": "r²SCAN+rVV10", "program": "dft", "energy_above_hull_meV_per_atom": 36, "band_gap_eV": 0.44, "magnetic_order": "antiferromagnetic", "kind_of_order_is_decided_in_this_method": false}, "notes_on_the_results": {"notes": ["The remaining notes are on the crystal's structure and ground state.", "The crystal's strongest bonds, judged by their lengths, formed layers before its relaxation, and now form a three-dimensional network.", "The magnetic order is undecided, since the states that were compared may fill their orbitals differently."]}, "run_times": {"this_property": ["HSE06 single point with band energies, with its SCF unconverged (20 atoms, 12 k-points, bands at 8 k-points, spin-polarised): 3.2 min on 32 vCPUs (Intel Xeon).", "HSE06 single point with band energies (20 atoms, 12 k-points, bands at 8 k-points, spin-polarised): 31 min on 32 vCPUs (Intel Xeon).", "Together these used 18 vCPU-hours."]}}